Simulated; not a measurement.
{"formula": "K3CeCl6", "space_group": "R-3", "property": "magnetic ground state among collinear orders", "method": {"name": "r²SCAN+U (U = 1 eV on Ce)", "program": "dft", "known_error": "On oxides and halides of Ce and uranium we have tested it on only two measured magnets, which are too few to give its error."}, "notes": ["The moments are spins alone, and a site's is that within a sphere whose radius is about 0.4 of its atom's shortest bond.", "The electrons with a U may settle in several states, and this is the lowest that a search found in this cell. The moment on Ce is the spin alone, without the orbital moment, which opposes the spin and is usually larger.", "In our tests on UO₂, CeO₂ and CeF₃, the gap in r²SCAN+U was about 1 to 3 eV too narrow (against the measured gaps in Chen and Kaltsoyannis, J. Phys. Chem. C 126, 11426, 2022; Lukens et al., Chemical Science, 2023; and Itoh et al., Journal of Luminescence, 2009)."], "caution": "Some of these results are doubtful; see the notes after them.", "values": {"magnetic_order": "ferromagnetic", "kind_of_order_is_decided_in_this_method": false, "net_moment_μB_per_formula_unit": 1.0, "magnetisation_T": 0.034, "site_moments_μB": {"Ce": 0.99}, "list_of_orders": [{"order": "spins opposed in half of the Ce–Ce pairs at 7.89 Å", "energy_meV_per_magnetic_atom": 0.0}, {"order": "spins opposed in 2/3 of the Ce–Ce pairs at 7.89 Å", "energy_meV_per_magnetic_atom": 0.0}, {"order": "parallel spins", "energy_meV_per_magnetic_atom": 0}, {"order": "no moments", "energy_meV_per_magnetic_atom": 983}]}, "structure": {"cell": {"a": 7.892, "c": 19.346}, "sites": [["K", "3a", 0, 0, 0], ["K", "6c", 0, 0, 0.2861], ["Ce", "3b", 0, 0, 0.5], ["Cl", "18f", 0.0325, 0.2939, 0.5867]], "relaxed_in": "r²SCAN+U (U = 1 eV on Ce)", "starting_structure": "a calculated one from the Open Quantum Materials Database"}, "ground_state": {"method": "r²SCAN+U", "program": "dft", "energy_above_hull_meV_per_atom": 39}, "notes_on_the_results": {"notes": ["By their coarse meshes of k-points, the list's energies can be several meV off.", "Another structure of this formula, one built by analogy with a form of K₃DyCl₆, in space group P2_1/c, lies 13 meV per atom below the crystal.", "The magnetic order is undecided, since the lowest states are too close to rank with confidence. One of them has opposed spins and no net moment, and the values are for another. The spins lie 7.9 Å or more apart and hardly couple, so they would be paramagnetic at all but the lowest temperatures.", "This is the lowest state found from five collinear starts. The list's distances and energies, per Ce, are from rougher runs with fewer k-points, on the structure relaxed from parallel spins. With the full k-points, and relaxed only where that promised a gain, the best other state lies within 0.1 meV per Ce of it. In the list, the state at +983 is a metal."]}}